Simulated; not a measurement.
{"formula": "Y3S2", "space_group": "R-3m", "property": "Bader charges", "method": {"name": "r²SCAN, with Bader's analysis of the density", "program": "our DFT code", "known_error": "In our tests on over 100 crystals, our DFT code's and VASP's mean charges of an element differed by 0.01 e in the median, and by about 0.3 e at most, in perchlorates, where our DFT code's match a calculation with all the electrons."}, "notes": ["Sites are numbered by element in the order of the structure's list, and are given only where an element's atoms differ by 0.05 e or more.", "A Bader charge is not an oxidation state: in a salt it's usually smaller, and in an alloy it also counts how the atoms share the space.", "Our own script averages the atoms' charges, and gives any maximum of the density on a bond between two like atoms of a non-metal or metalloid to those atoms.", "Electrons between the atoms, as in an electride, count as an atom's unless the density has a maximum there.", "The remaining notes are on the crystal's structure and ground state.", "r²SCAN can give a metal moments that are too large, or that the real one lacks, and can choose the wrong order."], "structure": {"cell": {"a": 3.83, "c": 28.496}, "sites": [["Y", "3a", 0, 0, 0], ["Y", "6c", 0, 0, 0.2172], ["S", "6c", 0, 0, 0.3906]], "relaxed_in": "r²SCAN", "starting_structure": "a calculated one from the Alexandria database"}, "values": {"mean_charges_e": {"Y": 1.13, "S": -1.7}, "charges_of_unlike_sites_e": {"Y1": 1.75, "Y2": 0.82}, "mean_basin_volumes_Å3": {"Y": 22.4, "S": 26.8}}, "ground_state": {"method": "r²SCAN", "program": "our DFT code", "energy_above_hull_meV_per_atom": 0, "magnetic_order": "ferromagnetic", "kind_of_order_is_decided_in_this_method": false}, "run_times": {"this_property": ["Our DFT code, r²SCAN single point with Bader charges (5 atoms, 784 k-points, spin-polarised): 36 s on 4 vCPUs (AMD EPYC)."]}}